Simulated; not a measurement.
{"formula": "CuSb6O8(SO4)2", "space_group": "P-1", "property": "electric field gradients and quadrupole couplings", "method": {"name": "r²SCAN+rVV10", "program": "dft", "known_error": "In our tests on 74 crystals, none a known magnet or with a U, 83 quadrupole couplings lay typically 10% from the measured ones, but small ones can be far off, and in four salts with nearly degenerate d orbitals Fe's Mössbauer splittings were mostly 1.6 to 3 times too large."}, "notes": ["The gradients are for atoms at rest. Vzz is the tensor's principal value of largest size. A coupling is the size of eQVzz/h, for the isotope's tabulated quadrupole moment Q (Stone, IAEA, INDC(NDS)-0833, 2021). A site's number counts its element's sites in the structure's order.", "Spin–orbit coupling is left out, which can move the gradients at and beside Sb. In our tests it moved some heavy elements' by next to nothing, and Bi's in Bi₂Se₃ by over half.", "The gradients are those of the magnetic state, whose order, uneven filling of the orbitals or slight distortion can give a site a gradient or an asymmetry that the structure's symmetry forbids. Where it makes a site's atoms differ, the largest is given. An NQR line leaves out the hyperfine field of that order, which would split it.", "The remaining notes are on the crystal's structure and ground state.", "r²SCAN binds monovalent Cu in oxides too weakly against divalent Cu and the metal, by about 0.1 eV for each Cu atom in our test against measurement. So it makes Cu₂O unstable against CuO and Cu, though the real one is stable.", "Without a U, the gap in r²SCAN+rVV10 of a compound with moments on an open d shell can be several times too narrow.", "r²SCAN+rVV10 can choose the wrong magnetic order, or give one to a crystal that really has none."], "values": {"sites": {"Cu": {"Vzz_1e21_V_per_m2": -9.93, "asymmetry": 0.31, "Vzz_axis": "at 88° to its shortest bond (to O)", "isotope": "63Cu", "quadrupole_coupling_size_MHz": 52.8, "highest_NQR_line_MHz": 26.8}, "Sb1": {"Vzz_1e21_V_per_m2": -34.8, "asymmetry": 0.19, "isotope": "121Sb", "quadrupole_coupling_size_MHz": 457, "highest_NQR_line_MHz": 136}, "Sb2": {"Vzz_1e21_V_per_m2": -37.4, "asymmetry": 0.36, "isotope": "121Sb", "quadrupole_coupling_size_MHz": 491, "highest_NQR_line_MHz": 144}, "Sb3": {"Vzz_1e21_V_per_m2": -36.7, "asymmetry": 0.22, "isotope": "121Sb", "quadrupole_coupling_size_MHz": 483, "highest_NQR_line_MHz": 143}, "O1": {"Vzz_1e21_V_per_m2": -9.55, "asymmetry": 0.45, "isotope": "17O", "quadrupole_coupling_size_MHz": 5.91, "highest_NQR_line_MHz": 1.71}, "O2": {"Vzz_1e21_V_per_m2": 13.0, "asymmetry": 0.36, "isotope": "17O", "quadrupole_coupling_size_MHz": 8.06, "highest_NQR_line_MHz": 2.36}, "O3": {"Vzz_1e21_V_per_m2": 12.5, "asymmetry": 0.04, "isotope": "17O", "quadrupole_coupling_size_MHz": 7.74, "highest_NQR_line_MHz": 2.32}, "O4": {"Vzz_1e21_V_per_m2": 13.1, "asymmetry": 0.2, "isotope": "17O", "quadrupole_coupling_size_MHz": 8.12, "highest_NQR_line_MHz": 2.42}, "O5": {"Vzz_1e21_V_per_m2": 12.8, "asymmetry": 0.09, "isotope": "17O", "quadrupole_coupling_size_MHz": 7.93, "highest_NQR_line_MHz": 2.38}, "O6": {"Vzz_1e21_V_per_m2": -9.61, "asymmetry": 0.33, "isotope": "17O", "quadrupole_coupling_size_MHz": 5.95, "highest_NQR_line_MHz": 1.75}, "O7": {"Vzz_1e21_V_per_m2": -9.86, "asymmetry": 0.39, "isotope": "17O", "quadrupole_coupling_size_MHz": 6.1, "highest_NQR_line_MHz": 1.78}, "O8": {"Vzz_1e21_V_per_m2": -8.35, "asymmetry": 0.37, "isotope": "17O", "quadrupole_coupling_size_MHz": 5.17, "highest_NQR_line_MHz": 1.51}, "S": {"Vzz_1e21_V_per_m2": -2.43, "asymmetry": 0.71, "isotope": "33S", "quadrupole_coupling_size_MHz": 4.08, "highest_NQR_line_MHz": 2.21}}}, "structure": {"cell": {"a": 5.514, "b": 7.654, "c": 9.263, "alpha": 96.38, "beta": 93.7, "gamma": 109.89}, "sites": [["Cu", "1a", 0, 0, 0], ["Sb", "2i", 0.2963, 0.9822, 0.7195], ["Sb", "2i", 0.3423, 0.3561, 0.303], ["Sb", "2i", 0.3432, 0.6635, 0.9829], ["O", "2i", 0.0361, 0.1601, 0.1835], ["O", "2i", 0.058, 0.5187, 0.2715], ["O", "2i", 0.1056, 0.2602, 0.5981], ["O", "2i", 0.2482, 0.85, 0.2533], ["O", "2i", 0.3232, 0.7343, 0.4791], ["O", "2i", 0.3313, 0.129, 0.9227], ["O", "2i", 0.4422, 0.7985, 0.7961], ["O", "2i", 0.4639, 0.48, 0.1278], ["S", "2i", 0.1284, 0.7121, 0.3559]], "relaxed_in": "r²SCAN+rVV10", "starting_structure": "a measured one from the Crystallography Open Database"}, "ground_state": {"method": "r²SCAN+rVV10", "program": "dft", "energy_above_hull_meV_per_atom": 9, "magnetic_order": "antiferromagnetic"}, "notes_on_the_results": {"notes": ["By Löwdin's projections, Cu's d orbitals hold 9.29 electrons, and dxy + dx²−y² − (dxz + dyz)/2 − dz² is −0.59, with z along the axis of Vzz. These counts move charge from anions to cations, so they compare only between sites with like neighbours, and to about 0.03 electron. A positive imbalance makes Vzz more positive, but uneven p orbitals, which aren't counted, often outweigh it."]}, "run_times": {"this_property": ["r²SCAN+rVV10 single point with electric field gradients (50 atoms, 56 k-points, spin-polarised): 2.5 min on 16 vCPUs (AMD EPYC).", "r²SCAN+rVV10 single point (50 atoms, 56 k-points, spin-polarised): 3.2 min on 16 vCPUs (AMD EPYC).", "Together these used 90 vCPU-minutes."]}}